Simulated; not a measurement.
{"film": "Rh", "face": "Rh(111)", "precursor": "Rh(C2H4)2Cp", "co_reactants": ["HCOOH"], "abbreviations": {"CpH": "cyclopentadiene, C5H6", "Cp": "cyclopentadienyl, C5H5"}, "about": "A calculated cycle of thermal atomic layer deposition (ALD), in growth on one face of the film itself, so it says nothing of nucleation on another material. Its values are calculated, and use a measurement only where they say so. The precursor and the process may never have been tried, and volatility wasn't calculated. * marks an adsorbed species, (g) a gas and (s) a solid. Formulas show which atoms are joined, and no multiple bonds.", "caveat": "In rev-vdW-DF2's tests of this slab with Cl, CO and an adatom, a finer k-mesh than the energies' moved an energy of adsorption by up to 0.01 eV (0.6%), a wider cell (where the site was the same) by 0.04 eV (2.1%), and more held layers by 0.06 eV (3.0%), where the percentages are of those energies' mean size. The clean slab has no moment in rev-vdW-DF2, but r²SCAN+rVV10 has a magnetic state that is 3 meV an atom lower, which isn't used.", "series": ["Thermal ALD on Rh(111) with HCOOH, in which the metal's precursor changes", "Thermal ALD on Rh(111) from Rh(C2H4)2Cp, in which the co-reactant changes", "Thermal ALD from Rh(C2H4)2Cp and HCOOH, in which the film or its face changes"], "conditions": "Rh(C2H4)2Cp at 10 Pa for 2 s, then HCOOH at 100 Pa for 10 s, each followed by 5 s in vacuum.", "method": {"slab": "The slab was cut from the crystal at rev-vdW-DF2's lattice (a = 3.811 Å), and is 6.6 Å thick, with its lowest 50% of atoms held.", "dft": "Plane-wave PAW DFT in our DFT code. Each adsorbed fragment and each step was calculated alone on a slab about 11 to 14 Å wide. Learned potentials proposed poses and paths, and rev-vdW-DF2 gave the structures and the adsorbates' harmonic vibrations. r²SCAN+rVV10, optB88-vdW and RPBE are single points on those. optB88-vdW is close kin to rev-vdW-DF2, so their agreement shows little. RPBE has no dispersion, and can leave a molecule unbound on those structures, which acts as a false barrier to its landing, so its kinetics means little for bulky precursors.", "network": "The steps were listed by rule: the loss of each ligand, the scissions of small fragments, chosen transfers of H and of ligands, and the ways to volatile products. A step outside that list may be faster. A metal complex or silane that any of our cycles doses is taken only in the pose in which it lands, even where a step makes it on the face. Some have a form that is lower by 0.2 to about 2 eV, so such a step can be far too slow. A larger ligand breaks down only by the one or two routes that a rough search with the learned potential PET-MAD found easiest, and takes H in one order. That choice matters: for one Ru precursor, adding other cycles' carbon fragments cut the growth 7 to 600 times, and the precursor's own deposition thousands of times.", "rates": "Harmonic transition-state theory, on the adsorbates' own modes less a saddle's lowest, with those under 50 cm⁻¹ raised to that, and ideal gases with their full entropy. There's no tunnelling, and equivalent paths count once. Diffusion and a molecule's landing in its adsorbed state are assumed to have no barrier. An atom joins or leaves a solid, with no barrier, as a bare adatom. On a flat face a lone one usually lies well above the solid, so the last ligand may leave more easily at a real step or island. A metal atom can also do so with one of the face's O, as at a kink, and in a further run with one halogen. Either can give etching, which may or may not be real. Where DFT's layers of a compound film's own elements, or of Al or Zn, gather into islands, atoms also pass straight between those and the solids, which can speed etching as well as growth, though a step's values are a lone adatom's. Other atoms first have to leave theirs.", "simulation": "Our own mean-field rate equations, with 15 sites a nm² and nothing fitted to measurements, ran from the clean face for up to 100 cycles. Residues can go on building up for thousands, so even a growth that isn't marked as still changing may later fall, or stop. By-products never return, one with a metal, Si or B but no C or H leaves no faster than its vapour pressure in that functional allows (where it isn't also a reactant, and the calculated solids and 100 Pa of O2 can make it up; RPBE's is often many powers of ten above the others', and can give false etching), and the face keeps its structure. In a cycle, residues stay on top and block the face, and a solid that their chemical potentials favour is only noted. The precursor was also run by itself, on the steps that all its cycles on this face share, and once more with its metal's carbides, nitrides, oxides and phosphides free to grow and one atomic layer of the film within reach. Any carbon of its own can also become graphite, with no barrier, in a third such run, and in no other. In those three its own O, and its N except on a nitride, are crowded as its other fragments are. No other solid has a surface of its own, so the model can miss the growth of an oxide that ends a real window. The cycles ended sooner only where they repeated exactly, or were very slow to integrate. Any others are marked as still changing if their deposit varied by over 5% plus 0.005 atoms a nm² in the last 30, unless they swing. A swing's mean can depend on the time steps. Bare foreign adatoms that are under 1e-20 a site name no solid, unless the face also holds islands of them, or bare carbon chains.", "crowding": "A fragment's binding weakens as in DFT's layers of it, or of one with the same two or more atoms other than H, and steeply beyond the densest, which a small cell can make too sharp for a large ligand. Any other, and NH3, is raised by the layer's spreading pressure times its van der Waals footprint, and if it's volatile by at most its binding. Any attraction in DFT's layers is left out, unless single atoms gather into islands. A gas with a calculated vapour pressure counts as volatile above 1e-4 Pa, a sharp switch that can itself start or stop the growth. Only this cycle's own layers lend their curves, so another cycle on this face may crowd the same fragment differently. A molecule that may lie on top of the layer takes almost no room, so one that evaporates slowly can pile up past a layer. A metal complex's saddle is raised as its reactants are, and any other by the mean of its two sides. There are no hydrogen bonds between unlike species, so NH3 and H2O are hindered too much. In 5678 of our rev-vdW-DF2 calculations of a fragment or a saddle in a layer of another, made after this rule was chosen, the mean rise was 0.52 eV, and 0.80 eV by this rule, whose mean error was 0.50 eV (77% of the rises' mean size). 40% of those layers were of O, CO, Cl or F, and 75% on pure metals. A full layer can jam, since a step's products need their whole size in it, which can give a false lack of growth. Growth can be very sensitive to those sizes: making one residue 7% smaller cut one cycle's a hundredfold, and giving fragments that differ only in H their own sizes, in place of one, moved some onsets by over 200 K, in several functionals alike. The model also assumes that H crowds only H, that bare metal atoms crowd only each other, that a co-reactant's own O, N, halogen, Si, B, Al or Zn species crowd only each other (but for O beside a halide or oxide precursor), and that all the rest crowd each other. In DFT's layers those groups do crowd each other. The assumption stands in for a real layer's defects and for reactions on top of it, so the groups' amounts can add up to more than a real face holds. One further run has a single group. Where a layer was calculated in two cells, and its lone fragment binds more strongly in the wider one than in the narrower, that gain is left out, as is any smaller repulsion."}, "checks_against_measurements": ["This model missed our pass mark against published processes (70% of each outcome right, and temperatures within 50 K, better than guessing their median and 75% in order). So did an earlier version, whose cases guided its changes. It ran at its own doses, on flat faces, and is fitted to no case, but wasn't built blind to any. Growth counted, self-limited or not, at any temperature that the paper tried, unless one foreign solid stayed favoured. The figures are rev-vdW-DF2's. Its new cases are too few for a pass. Of 6 processes that grew the metal, it grew it in 3, but all of those are just old cases with one more dose. In 6 that grew an oxide or a nitride, it grew no metal, but nothing else either. For 7 precursors, its temperatures of decomposition were a mean 219 K from the published ones (42% of the absolute temperature; +162 K with its sign), or 120 K (23%; +40 K) if their carbon can become graphite, against 85 K for guessing their median. Many of the published ones are only upper bounds, and one is disputed. On the old cases, which are no test of the changes, it grew the metal in 19 of the 24 that did (RPBE in 4, and rev-vdW-DF2 in 2 if every adsorbate crowds every other), and wrongly in 3 of the 11 that didn't. It was off by 78 K (16%; +58 K) in 18 lowest reported temperatures of growth, against 47 K for guessing, and by 267 K (50%; +255 K) in 8 of decomposition, or 126 K (24%; +37 K) with graphite, against 86 K. Temperatures outside 50 to 650 °C count as those ends, and without graphite 9 of the 15 precursors didn't decompose below 650 °C. Most of the processes that grew the metal burn the ligands of Ru, Rh or Ir, and none confirms the model's growth from a chloride, or of a silicide or an aluminide.", "Against the tabulated enthalpies of 26 whole reactions of 12 precursors (halides, carbonyls and RuO₄), for each molecule of precursor, the mean absolute error was 1.57 eV (47% of the mean size) in rev-vdW-DF2, 1.59 (47%) in r²SCAN+rVV10, 1.94 (57%) in optB88-vdW and 1.76 (52%) in RPBE. Every one was too far uphill in every method, so the methods' spread doesn't show this error. VASP repeated three of them in all but RPBE, and was a further 0.05 to 0.36 eV uphill (2% to 13% of the error). In rev-vdW-DF2, 93 differences between them of over 0.3 eV (5.1 on average) were 15% off, and 95% had the right sign. So rev-vdW-DF2 missed our pass mark (0.5 eV and 15%). For 3 that burn two precursors' ligands, the mean absolute error was 5.53 eV (8.9% of the mean size) in rev-vdW-DF2, 4.46 (7.1%) in r²SCAN+rVV10, 5.67 (9.1%) in optB88-vdW and 4.88 (7.8%) in RPBE. So rev-vdW-DF2 missed our pass mark (the same).", "Against 15 barriers of small molecules on Ru, Rh, Ir and NiAl, derived from measurements (three are those of functionals that match molecular beams, one of them RPBE), the mean absolute error was 0.41 eV (46% of the mean size) in rev-vdW-DF2, 0.50 (55%) in r²SCAN+rVV10, 0.35 (39%) in optB88-vdW and 0.16 (18%) in RPBE. On average rev-vdW-DF2 put the 7 from the gas 0.56 eV (77%) too low, the 5 splittings on the surface 0.29 eV (31%) too low and the 3 recombinations 0.28 eV (22%) too high. In rev-vdW-DF2, 29 differences between them of over 0.2 eV (0.87 on average) were 58% off, and 86% had the right sign. So rev-vdW-DF2 missed our pass mark (0.2 eV and 25%, with differences under 50% off and 85% right in sign). RPBE met it. Trends between faces are barely tested. No measured case had a halogen, a precursor or a large ligand, or was on Mo or a silicide.", "Against 9 binding energies of H, O and small molecules on Ru, Rh and Ir, derived from measurements, the mean absolute error was 0.33 eV (29% of the mean size) in rev-vdW-DF2, 0.49 (43%) in r²SCAN+rVV10, 0.33 (29%) in optB88-vdW and 0.29 (25%) in RPBE. In rev-vdW-DF2, all of them were too strong. RPBE's error is mostly that of NH₃ and two alkanes, which it binds too weakly or not at all. In rev-vdW-DF2, 7 differences between them of over 0.2 eV (0.61 on average) were 25% off, and 100% had the right sign. So rev-vdW-DF2 missed our pass mark (0.2 eV and 25%, with differences under 50% off and 85% right in sign). Trends between faces are barely tested. No measured case had a halogen, a precursor or a large ligand, or was on Mo or a compound."], "this_network": {"fragments": 68, "steps": {"with a saddle": 100, "with an estimated top": 3}, "layers": 14}, "how_steps_are_given": "Each functional's list is the reaction energy and the barrier (electronic, in eV), and log10 of the rate constant per second at 200, 300 and 400 °C. All are for the bare face, and count from reactants that lie apart, so crowding changes them. A rate is the constant times each reactant's coverage, and a landing's is for one site at its dose's pressure. The bonds and the prefactor are rev-vdW-DF2's, and the prefactor goes with the electronic barrier at 300 °C. The lists of fastest steps rank only scissions, chosen transfers and desorption, and not additions or most other reverse steps, which may be faster.", "cycle": {"simulation": "rev-vdW-DF2's at 400 °C", "outcome": "self-limited growth, with solid C favoured", "its last cycle's balance for each Rh atom, to two figures, without traces but with side reactions, which an endless supply of gas can make huge": "Rh(C2H4)2Cp(g) + 530000 HCOOH(g) → Rh(s) + 1.9 C2H4(g) + 520000 CO2(g) + 7800 CO(g) + 520000 H2(g) + 7800 H2O(g)", "route": "One closed route along that cycle's net flows, for one unit of Rh. Others run beside it, so its net reaction needn't be the balance.", "net": {"reaction": "Rh(C2H4)2Cp(g) + 9 HCOOH(g) → Rh(s) + 18 CO(g) + 31/2 H2(g)", "electronic energy, and free energy at 200, 300 and 400 °C with each gas at 1 bar, in eV": {"rev-vdW-DF2": [21.42, 2.09, -1.12, -4.36], "r²SCAN+rVV10": [23.47, 4.14, 0.92, -2.31], "optB88-vdW": [19.86, 0.52, -2.69, -5.92], "RPBE": [18.35, -0.99, -4.2, -7.43]}, "agreement": "The functionals disagree on the sign at 300 °C, where they differ by up to 5.12 eV, or 229% of its mean size.", "by_other_methods": {"about": "Enthalpy at 298 K, partly from measurement. The gases and the solid's free atoms are in each method, in Gaussians, with rev-vdW-DF2's vibrations. The atoms condense by their elements' measured enthalpies of sublimation (CRC Handbook, 2000), and a compound forms from its elements in rev-vdW-DF2. It has no spin–orbit coupling, whose lowering of a heavy atom would put deposition further downhill. No rate or simulation uses it. Against the tabulated enthalpies of 12 reductions of gaseous halides and oxides by H₂, the mean absolute error was 0.46 eV (20% of the mean size) in ωB97M-V, 0.55 (23%) in ωB97M(2) and 0.35 (15%) in CCSD(T). So ωB97M-V missed our pass mark (0.5 eV and 15%). On the 26 reactions by which the slabs' methods were checked, the mean absolute error was 0.72 eV (21% of the mean size) in ωB97M-V, 0.85 (25%) in ωB97M(2) and 0.32 (9.4%) in CCSD(T). On the 3 that burn ligands, the mean absolute error was 1.68 eV (2.7% of the mean size) in ωB97M-V, 1.68 (2.7%) in ωB97M(2) and 0.32 (2.1%) in CCSD(T) (on the 1 that gave a value). No scored case had Rh or Ir.", "enthalpy_at_25_°C_eV": {"CCSD(T)": 11.97, "ωB97M-V": 12.89, "ωB97M(2)": 12.88}}}, "doses": [{"dose": "Rh(C2H4)2Cp", "sum": "Rh(C2H4)2Cp(g) + 3 C* → Rh(s) + 3 CCHCHC* + 7/2 H2(g)", "steps": [{"step": "Rh(C2H4)2Cp(g) → Rh(C2H4)2(Cp)*", "rev-vdW-DF2": [-1.41, 0.0, 3.7, 3.7, 3.7], "r²SCAN+rVV10": [-1.77, 0.0, 3.7, 3.7, 3.7], "optB88-vdW": [-1.38, 0.0, 3.7, 3.7, 3.7], "RPBE": [0.27, 0.27, -3.8, -3.2, -2.7]}, {"step": "Rh(C2H4)2(Cp)* → Rh(C2H4)2* + (Cp)*", "note": "Its top isn't a converged saddle, but is held where a learned potential's was.", "rev-vdW-DF2": [-1.89, 0.54, 8.0, 8.9, 9.6], "r²SCAN+rVV10": [-2.1, 0.61, 7.2, 8.3, 9.0], "optB88-vdW": [-1.87, 0.51, 8.3, 9.2, 9.8], "RPBE": [-1.26, 0.46, 8.8, 9.6, 10.2], "log10_prefactor": 13.7}, {"step": "Rh(C2H4)2* → Rh(C2H4)* + C2H4*", "rev-vdW-DF2": [-0.11, 0.09, 11.3, 11.4, 11.5], "r²SCAN+rVV10": [-0.08, 0.11, 11.2, 11.4, 11.5], "optB88-vdW": [-0.11, 0.11, 11.2, 11.3, 11.4], "RPBE": [-0.23, 0.16, 10.7, 10.9, 11.1], "bonds_at_the_saddle": "Rh–C 2.60 Å", "log10_prefactor": 12.3}, {"step": "(Cp)* → cyclo[CCHCHCHCH]* + H*", "rev-vdW-DF2": [0.69, 1.13, 2.8, 4.7, 6.0], "r²SCAN+rVV10": [0.66, 1.16, 2.6, 4.5, 5.9], "optB88-vdW": [0.74, 1.19, 2.3, 4.2, 5.6], "RPBE": [0.74, 1.19, 2.3, 4.2, 5.6], "bonds_at_the_saddle": "C–H 1.71 Å", "log10_prefactor": 14.7}, {"step": "cyclo[CCHCHCHCH]* → CHCHCHCHC*", "rev-vdW-DF2": [-0.57, 0.85, 4.3, 5.8, 6.9], "r²SCAN+rVV10": [-0.67, 0.87, 4.1, 5.6, 6.7], "optB88-vdW": [-0.51, 0.9, 3.8, 5.4, 6.5], "RPBE": [-0.5, 0.89, 3.9, 5.4, 6.6], "bonds_at_the_saddle": "C–C 1.98 Å", "log10_prefactor": 13.3}, {"step": "CHCHCHCHC* → CCHCHCHC* + H*", "rev-vdW-DF2": [-0.23, 0.39, 10.6, 11.1, 11.6], "r²SCAN+rVV10": [-0.3, 0.35, 11.0, 11.5, 11.9], "optB88-vdW": [-0.21, 0.42, 10.2, 10.8, 11.3], "RPBE": [-0.27, 0.37, 10.8, 11.3, 11.7], "bonds_at_the_saddle": "C–H 1.50 Å", "log10_prefactor": 14.5}, {"step": "CCHCHCHC* → CHCHCHC* + C*", "rev-vdW-DF2": [0.58, 1.68, -4.7, -1.6, 0.5], "r²SCAN+rVV10": [0.44, 1.68, -4.7, -1.7, 0.5], "optB88-vdW": [0.71, 1.69, -4.8, -1.8, 0.4], "RPBE": [0.76, 1.72, -5.2, -2.0, 0.2], "bonds_at_the_saddle": "C–C 2.31 Å", "log10_prefactor": 13.1}, {"step": "CHCHCHC* → CCHCHC* + H*", "rev-vdW-DF2": [-0.25, 0.33, 10.8, 11.2, 11.5], "r²SCAN+rVV10": [-0.31, 0.3, 11.0, 11.4, 11.7], "optB88-vdW": [-0.21, 0.38, 10.2, 10.7, 11.1], "RPBE": [-0.23, 0.36, 10.4, 10.9, 11.3], "bonds_at_the_saddle": "C–H 1.57 Å", "log10_prefactor": 14.1}, {"step": "Rh(C2H4)* → Rh* + C2H4*", "rev-vdW-DF2": [0.35, 0.52, 6.8, 7.7, 8.4], "r²SCAN+rVV10": [0.32, 0.46, 7.4, 8.2, 8.8], "optB88-vdW": [0.35, 0.52, 6.7, 7.7, 8.3], "RPBE": [0.61, 0.83, 3.4, 4.9, 6.0], "bonds_at_the_saddle": "Rh–C 2.78 Å", "log10_prefactor": 12.3}, {"step": "C2H4* → CH2CH* + H*", "times": "2", "rev-vdW-DF2": [-0.07, 0.45, 9.0, 9.5, 9.9], "r²SCAN+rVV10": [-0.17, 0.44, 9.0, 9.6, 10.0], "optB88-vdW": [0.08, 0.56, 7.8, 8.6, 9.1], "RPBE": [0.13, 0.62, 7.2, 8.1, 8.7], "bonds_at_the_saddle": "C–H 1.61 Å", "log10_prefactor": 13.5}, {"step": "CH2CH* → CH2C* + H*", "times": "2", "rev-vdW-DF2": [-0.48, 0.13, 12.3, 12.5, 12.6], "r²SCAN+rVV10": [-0.53, 0.12, 12.4, 12.6, 12.6], "optB88-vdW": [-0.44, 0.17, 11.9, 12.1, 12.2], "RPBE": [-0.45, 0.15, 12.1, 12.3, 12.4], "bonds_at_the_saddle": "C–H 1.48 Å", "log10_prefactor": 13.6}, {"step": "CH2C* → CHC* + H*", "times": "2", "rev-vdW-DF2": [0.33, 1.2, 2.2, 4.2, 5.6], "r²SCAN+rVV10": [0.25, 1.17, 2.6, 4.5, 5.8], "optB88-vdW": [0.46, 1.34, 0.8, 3.0, 4.6], "RPBE": [0.49, 1.34, 0.8, 3.0, 4.6], "bonds_at_the_saddle": "C–H 1.48 Å", "log10_prefactor": 14.8}, {"step": "C* + H* → CH*", "times": "2", "rev-vdW-DF2": [-0.28, 0.74, 5.5, 6.9, 7.8], "r²SCAN+rVV10": [-0.17, 0.82, 4.7, 6.2, 7.3], "optB88-vdW": [-0.35, 0.74, 5.5, 6.9, 7.9], "RPBE": [-0.37, 0.73, 5.6, 7.0, 8.0], "bonds_at_the_saddle": "C–H 1.61 Å", "log10_prefactor": 13.4}, {"step": "CHC* + CH* → CHCHC*", "times": "2", "rev-vdW-DF2": [0.07, 1.21, 0.1, 2.3, 3.9], "r²SCAN+rVV10": [0.16, 1.35, -1.4, 1.2, 2.9], "optB88-vdW": [0.0, 1.17, 0.5, 2.7, 4.2], "RPBE": [0.01, 1.19, 0.3, 2.5, 4.1], "bonds_at_the_saddle": "C–C 2.00 Å", "log10_prefactor": 13.0}, {"step": "CHCHC* + C* → CCHCHC*", "times": "2", "rev-vdW-DF2": [-0.54, 0.99, 2.3, 4.2, 5.5], "r²SCAN+rVV10": [-0.39, 1.15, 0.7, 2.8, 4.3], "optB88-vdW": [-0.56, 1.0, 2.2, 4.1, 5.4], "RPBE": [-0.59, 0.99, 2.4, 4.2, 5.5], "bonds_at_the_saddle": "C–C 2.08 Å", "log10_prefactor": 12.9}, {"step": "2 H* → H2*, with no saddle by assumption", "times": "7/2", "note": "Many starts of H2* fell apart as they relaxed on the learned potential PET-MAD, so the simulation lets it split and rejoin with no saddle, beside any path that has one. DFT didn't test that.", "reaction_energy_eV": {"rev-vdW-DF2": 0.57, "r²SCAN+rVV10": 0.62, "optB88-vdW": 0.53, "RPBE": 0.53}}, {"step": "H2* → H2(g)", "times": "7/2", "rev-vdW-DF2": [0.47, 0.47, 9.4, 10.2, 10.7], "r²SCAN+rVV10": [0.65, 0.65, 7.4, 8.6, 9.3], "optB88-vdW": [0.39, 0.39, 10.3, 10.9, 11.3], "RPBE": [0.22, 0.22, 12.0, 12.3, 12.6], "log10_prefactor": 14.3}, {"step": "Rh* → Rh(s)", "reaction_energy_eV": {"rev-vdW-DF2": -1.55, "r²SCAN+rVV10": -1.62, "optB88-vdW": -1.47, "RPBE": -1.36}}]}, {"dose": "HCOOH", "sum": "3 CCHCHC* + 9 HCOOH(g) → 18 CO(g) + 12 H2(g) + 3 C*", "steps": [{"step": "CCHCHC* → CHCHC* + C*", "times": "3", "rev-vdW-DF2": [0.54, 1.53, -2.7, 0.0, 2.0], "r²SCAN+rVV10": [0.39, 1.54, -2.8, 0.0, 1.9], "optB88-vdW": [0.56, 1.56, -3.1, -0.3, 1.7], "RPBE": [0.59, 1.58, -3.3, -0.4, 1.6], "bonds_at_the_saddle": "C–C 2.08 Å", "log10_prefactor": 13.5}, {"step": "HCOOH(g) → HCOOH*", "times": "9", "rev-vdW-DF2": [-0.74, 0.0, 5.1, 5.0, 5.0], "r²SCAN+rVV10": [-0.93, 0.0, 5.1, 5.0, 5.0], "optB88-vdW": [-0.77, 0.0, 5.1, 5.0, 5.0], "RPBE": [-0.09, 0.0, 2.2, 2.2, 2.2]}, {"step": "CHCHC* → CHC* + CH*", "times": "3", "rev-vdW-DF2": [-0.07, 1.14, 2.0, 4.1, 5.5], "r²SCAN+rVV10": [-0.16, 1.19, 1.5, 3.6, 5.1], "optB88-vdW": [0.0, 1.17, 1.7, 3.8, 5.2], "RPBE": [-0.01, 1.18, 1.6, 3.7, 5.2], "bonds_at_the_saddle": "C–C 2.00 Å", "log10_prefactor": 14.1}, {"step": "HCOOH* → HCOO* + H*", "times": "9", "rev-vdW-DF2": [-0.62, 0.4, 10.5, 11.0, 11.3], "r²SCAN+rVV10": [-0.79, 0.4, 10.6, 11.0, 11.3], "optB88-vdW": [-0.61, 0.41, 10.4, 10.9, 11.2], "RPBE": [-0.42, 0.46, 9.9, 10.4, 10.9], "bonds_at_the_saddle": "O–H 1.58 Å", "log10_prefactor": 14.5}, {"step": "HCOO* → HCO* + O*", "times": "9", "rev-vdW-DF2": [0.29, 1.15, 0.7, 2.8, 4.2], "r²SCAN+rVV10": [0.28, 1.17, 0.5, 2.6, 4.1], "optB88-vdW": [0.36, 1.21, 0.2, 2.3, 3.8], "RPBE": [0.52, 1.4, -1.9, 0.6, 2.4], "bonds_at_the_saddle": "C–O 1.78 Å", "log10_prefactor": 12.9}, {"step": "CHC* → CH* + C*", "times": "3", "rev-vdW-DF2": [-0.45, 0.87, 3.6, 5.2, 6.3], "r²SCAN+rVV10": [-0.57, 0.85, 3.9, 5.4, 6.5], "optB88-vdW": [-0.45, 0.86, 3.7, 5.2, 6.3], "RPBE": [-0.42, 0.87, 3.6, 5.1, 6.3], "bonds_at_the_saddle": "C–C 2.29 Å", "log10_prefactor": 12.8}, {"step": "CH* + O* → HCO*", "times": "6", "rev-vdW-DF2": [0.4, 1.68, -4.6, -1.5, 0.7], "r²SCAN+rVV10": [0.52, 1.84, -6.3, -2.9, -0.4], "optB88-vdW": [0.36, 1.69, -4.6, -1.5, 0.7], "RPBE": [0.28, 1.66, -4.4, -1.3, 0.9], "bonds_at_the_saddle": "C–O 1.81 Å", "log10_prefactor": 13.3}, {"step": "HCO* → CO* + H*", "times": "15", "rev-vdW-DF2": [-1.08, 0.34, 10.3, 10.8, 11.2], "r²SCAN+rVV10": [-1.15, 0.31, 10.7, 11.2, 11.5], "optB88-vdW": [-1.01, 0.39, 9.8, 10.4, 10.9], "RPBE": [-1.15, 0.35, 10.2, 10.8, 11.2], "bonds_at_the_saddle": "C–H 1.19 Å", "log10_prefactor": 13.9}, {"step": "C* + O* → CO*", "times": "3", "rev-vdW-DF2": [-0.96, 1.84, -6.1, -2.7, -0.3], "r²SCAN+rVV10": [-0.79, 2.03, -8.2, -4.4, -1.8], "optB88-vdW": [-1.0, 1.84, -6.1, -2.7, -0.3], "RPBE": [-1.24, 1.8, -5.7, -2.4, 0.0], "bonds_at_the_saddle": "C–O 1.86 Å", "log10_prefactor": 13.5}, {"step": "CO* → CO(g)", "times": "18", "rev-vdW-DF2": [2.1, 2.1, -5.7, -1.9, 0.7], "r²SCAN+rVV10": [2.3, 2.3, -7.8, -3.7, -0.8], "optB88-vdW": [2.0, 2.0, -4.6, -1.0, 1.5], "RPBE": [1.58, 1.58, -0.2, 2.7, 4.6], "log10_prefactor": 16.6}, {"step": "2 H* → H2*", "times": "12", "rev-vdW-DF2": [0.57, 0.59, 7.6, 8.9, 9.8], "r²SCAN+rVV10": [0.62, 0.63, 7.1, 8.5, 9.4], "optB88-vdW": [0.53, 0.57, 8.1, 9.3, 10.1], "RPBE": [0.53, 0.55, 8.1, 9.3, 10.1], "bonds_at_the_saddle": "H–H 1.17 Å", "log10_prefactor": 14.1}, {"step": "H2* → H2(g)", "times": "12", "values": "as above"}]}]}, "competing_reactions": {"fastest_steps_of_each_reactant_and_ligand": {"Rh(C2H4)2(Cp)*": [{"step": "Rh(C2H4)2(Cp)* → Rh(C2H4)2* + (Cp)*", "values": "as above"}, {"step": "Rh(C2H4)2(Cp)* → Rh(cyclo[CCHCHCHCH])(C2H4)2* + H*", "rev-vdW-DF2": [-1.73, 0.59, 7.9, 8.8, 9.4], "r²SCAN+rVV10": [-1.95, 0.61, 7.6, 8.6, 9.3], "optB88-vdW": [-1.64, 0.6, 7.7, 8.7, 9.3], "RPBE": [-0.91, 0.58, 8.0, 8.9, 9.5], "bonds_at_the_saddle": "C–H 1.56 Å", "log10_prefactor": 13.9}, {"step": "Rh(C2H4)2(Cp)* + H* → Rh(C2H4)2* + CpH*", "note": "Its top isn't a converged saddle, but is held where a learned potential's was.", "rev-vdW-DF2": [-1.26, 0.9, 3.9, 5.5, 6.7], "r²SCAN+rVV10": [-1.38, 1.0, 2.8, 4.6, 5.9], "optB88-vdW": [-1.32, 0.87, 4.2, 5.8, 6.9], "RPBE": [-0.73, 0.64, 6.6, 7.8, 8.6], "log10_prefactor": 13.5}, {"step": "Rh(C2H4)2(Cp)* → Rh(C2H4)2Cp(g)", "rev-vdW-DF2": [1.41, 1.41, 2.7, 5.2, 6.9], "r²SCAN+rVV10": [1.77, 1.77, -1.2, 2.0, 4.2], "optB88-vdW": [1.38, 1.38, 3.0, 5.5, 7.2], "RPBE": [-0.27, 0.0, 13.0, 13.1, 13.1], "log10_prefactor": 17.6}], "HCOOH*": [{"step": "HCOOH* → HCOO* + H*", "values": "as above"}, {"step": "HCOOH* → HCOOH(g)", "rev-vdW-DF2": [0.74, 0.74, 9.0, 10.2, 11.1], "r²SCAN+rVV10": [0.93, 0.93, 6.9, 8.5, 9.6], "optB88-vdW": [0.77, 0.77, 8.6, 9.9, 10.8], "RPBE": [0.09, 0.09, 13.0, 13.1, 13.1], "log10_prefactor": 16.7}, {"step": "HCOOH* → COOH* + H*", "rev-vdW-DF2": [-0.59, 0.46, 8.2, 9.0, 9.6], "r²SCAN+rVV10": [-0.75, 0.41, 8.8, 9.5, 10.0], "optB88-vdW": [-0.5, 0.49, 7.8, 8.7, 9.3], "RPBE": [-0.41, 0.62, 6.5, 7.6, 8.3], "bonds_at_the_saddle": "C–H 1.15 Å", "log10_prefactor": 13.0}], "C2H4*": [{"step": "C2H4* → CH2CH* + H*", "values": "as above"}, {"step": "C2H4* → C2H4(g)", "rev-vdW-DF2": [1.26, 1.26, 3.3, 5.4, 6.9], "r²SCAN+rVV10": [1.49, 1.49, 0.7, 3.3, 5.1], "optB88-vdW": [1.23, 1.23, 3.6, 5.7, 7.2], "RPBE": [0.51, 0.51, 11.2, 12.0, 12.5], "log10_prefactor": 16.5}, {"step": "C2H4* → 2 CH2*", "rev-vdW-DF2": [0.23, 1.23, 0.4, 2.6, 4.1], "r²SCAN+rVV10": [0.11, 1.25, 0.2, 2.4, 3.9], "optB88-vdW": [0.42, 1.32, -0.6, 1.7, 3.4], "RPBE": [0.47, 1.39, -1.3, 1.1, 2.8], "bonds_at_the_saddle": "C–C 1.97 Å", "log10_prefactor": 13.4}], "(Cp)*": [{"step": "(Cp)* → cyclo[CCHCHCHCH]* + H*", "values": "as above"}, {"step": "(Cp)* → CHCHCHCHCH*", "rev-vdW-DF2": [0.36, 1.14, 1.6, 3.6, 5.0], "r²SCAN+rVV10": [0.31, 1.17, 1.3, 3.3, 4.8], "optB88-vdW": [0.44, 1.2, 0.9, 3.0, 4.5], "RPBE": [0.47, 1.23, 0.6, 2.8, 4.3], "bonds_at_the_saddle": "C–C 1.99 Å", "log10_prefactor": 13.6}]}, "the_precursor_alone": {"about": "One dose and purge of the precursor on the clean face at 400 °C, in rev-vdW-DF2's simulation.", "gases_given_off_less_taken_up_per_nm2": {"H2(g)": 6.1, "C2H4(g)": 2.4, "Rh(C2H4)2Cp(g)": -2.3}, "left_on_each_nm2": {"CCHCHC*": 3.1, "CCHCHCHC*": 0.63, "C*": 0.25}, "one_of_its_routes": "Rh(C2H4)2Cp(g) → Rh(s) + CCHCHCHC* + 2 C2H4(g) + H2(g)", "steps": [{"step": "Rh(C2H4)2Cp(g) → Rh(C2H4)2(Cp)*", "values": "as above"}, {"step": "Rh(C2H4)2(Cp)* → Rh(cyclo[CCHCHCHCH])(C2H4)2* + H*", "values": "as above"}, {"step": "Rh(cyclo[CCHCHCHCH])(C2H4)2* → Rh(C2H4)2* + cyclo[CCHCHCHCH]*", "rev-vdW-DF2": [0.53, 0.53, 7.2, 8.2, 8.9], "r²SCAN+rVV10": [0.51, 0.61, 6.2, 7.4, 8.2], "optB88-vdW": [0.51, 0.51, 7.9, 8.8, 9.4], "RPBE": [0.4, 0.4, 8.7, 9.5, 10.0], "bonds_at_the_saddle": "Rh–C 2.85 Å", "log10_prefactor": 12.9}, {"step": "Rh(C2H4)2* → Rh(C2H4)* + C2H4*", "values": "as above"}, {"step": "cyclo[CCHCHCHCH]* → CHCHCHCHC*", "values": "as above"}, {"step": "CHCHCHCHC* → CCHCHCHC* + H*", "values": "as above"}, {"step": "Rh(C2H4)* → Rh* + C2H4*", "values": "as above"}, {"step": "C2H4* → C2H4(g)", "times": "2", "values": "as above"}, {"step": "2 H* → H2*, with no saddle by assumption", "values": "as above"}, {"step": "H2* → H2(g)", "values": "as above"}, {"step": "Rh* → Rh(s)", "values": "as above"}]}, "by_thermodynamics": {"about": "Each reactant's most favourable overall reaction by itself or with the film, whatever its rate, among the calculated solids and this network's gases, by rev-vdW-DF2's free energy at 300 °C.", "Rh(C2H4)2Cp": {"reaction": "Rh(C2H4)2Cp(g) → Rh(s) + 23/4 C(s) + 13/4 CH4(g)", "electronic energy, and free energy at 200, 300 and 400 °C with each gas at 1 bar, in eV": {"rev-vdW-DF2": [-4.73, -6.01, -6.25, -6.48], "r²SCAN+rVV10": [-4.85, -6.12, -6.36, -6.59], "optB88-vdW": [-4.82, -6.1, -6.34, -6.57], "RPBE": [-3.99, -5.27, -5.51, -5.74]}, "agreement": "The functionals agree on the sign at 300 °C, where they differ by up to 0.85 eV, or 14% of its mean size."}, "HCOOH": {"reaction": "HCOOH(g) → 3/4 CO2(g) + 1/4 CH4(g) + 1/2 H2O(g)", "electronic energy, and free energy at 200, 300 and 400 °C with each gas at 1 bar, in eV": {"rev-vdW-DF2": [-0.48, -0.78, -0.84, -0.9], "r²SCAN+rVV10": [-0.51, -0.81, -0.87, -0.93], "optB88-vdW": [-0.5, -0.8, -0.86, -0.92], "RPBE": [-0.62, -0.92, -0.98, -1.04]}, "agreement": "The functionals agree on the sign at 300 °C, where they differ by up to 0.14 eV, or 16% of its mean size."}}, "decomposition_in_the_gas": {"method": "Single points in Gaussian bases in our DFT code, on PBE0-D3(BJ) structures, for the single steps that a search with the learned potential OrbMol-v2 found likeliest. Saddles have transition-state theory's rates, and bonds that break without one a ceiling, from rejoining at every collision. The rates are for 10 Pa of the vapour in 100 Pa of N2, and are forward ones alone, so less is lost where the products rejoin. Surfaces, chains and routes of several steps aren't counted, and can be far faster. Against 5 measured rates of silanes' and aluminium alkyls' eliminations at high pressure, the rates were off by a mean factor of 18.1 in ωB97M-V, 19.8 in PBE0-D3(BJ) and 86.0 in r²SCAN-D4. As free-energy barriers, in ωB97M-V, 8 differences between them of over 0.2 eV (0.68 on average) were 29% off, and 100% had the right sign. So ωB97M-V missed our pass mark (tenfold, with differences under 50% off and 85% right in sign). No transition metal's rate was checked, nor the slowing at low pressure. These rates aren't in the simulation.", "Rh(C2H4)2Cp": {"fastest_at_400_°C": "Rh(C2H4)2Cp → Rh(C2H4)Cp + C2H4", "log10 of a ceiling on the calculated channels' forward rate per second at 200, 300 and 400 °C": {"ωB97M-V": [0.8, 3.8, 5.6], "PBE0-D3(BJ)": [-0.7, 2.6, 4.8], "r²SCAN-D4": [-1.7, 1.7, 4.1], "ωB97M(2)": [-1.8, 1.7, 4.1], "CCSD(T)": [-0.9, 2.4, 4.7]}}, "HCOOH": {"fastest_at_400_°C": "HCOOH → H2O + CO", "log10 of the calculated channels' forward rate per second at 200, 300 and 400 °C": {"ωB97M-V": [-18.4, -13.1, -9.4], "PBE0-D3(BJ)": [-18.0, -12.8, -9.1], "r²SCAN-D4": [-16.7, -11.7, -8.2], "ωB97M(2)": [-18.3, -13.0, -9.3], "CCSD(T)": [-18.4, -13.1, -9.3]}}}}, "simulated_growth": {"about": "Simulated every 25 °C. Growth is the metal's atoms a nm² in the last cycle, and counts from 0.15. It's unlimited, as in chemical vapour deposition, if it's over 30 or if a dose of the precursor by itself still deposits over a quarter as much after 200 to 1,900 s of it, on the shared steps, which lack any traps or routes that this cycle's add. That deposit may then still be changing, by tenfold or more. What one reactant deposits otherwise is named at about that share, and etching is a net loss of the metal. Such rates assume an endless supply of gas. Self-limited growth needn't be saturated, since the cycle may clear the residues that stop a reactant by itself. A window is where growth is self-limited, the metal's share of the deposit is within 9 at.% of the film's, the precursor doesn't go on depositing with its residues, and no foreign solid is named. One is named only if it's favoured at the end of every dose (in unlimited growth, of the precursor's), among the elements and the incomplete set of compounds, nearly all binary, that were calculated. The face also has to hold over one atom a nm² of each of its foreign elements, even if only in whole ligands, so a solid may be favoured within a window too. Of several, the one that gains most for each of its atoms is named, though another may be more stable. All four functionals put every checked deposition from a halide, a carbonyl or RuO4 too far uphill, by about half of its enthalpy's mean size, so a lack of growth, or etching, may be false even where they agree.", "doubt": "The precursor's carbon has no sink in the model's main runs, so any that stays shuts the face, and limits the growth by assumption. A lack of deposition by the precursor alone, or a window's upper end, is therefore no sign that it's stable. In the other limit, if its carbon can also become graphite with no barrier, which may be too easy, the precursor alone first goes on depositing at 350 °C in rev-vdW-DF2. Only bare C atoms and chains become graphite, so any other fragments can jam the face, and delay that by over 100 K.", "rev-vdW-DF2": {"outcomes": {"50 to 375 °C": "no growth of Rh, with solid C favoured", "400 to 425 °C": "self-limited growth, with solid C favoured", "450 to 650 °C": "self-limited growth"}, "°C": [100, 150, 200, 250, 300, 350, 400], "Rh in a cycle": [0, 0, 0, 0, 0, 0, 0.44], "Rh from the precursor alone, with no sink for its carbon": [0.012, 0, 0, 0, 0, 0.0053, 0], "Rh from the precursor alone, if its residues can form solids, and its carbon graphite, with no barrier": [0.028, 0, 0, 0, 0, 0.2, 3.4], "C left in broken ligands by its first dose": [7.7, 14, 15, 16, 16, 16, 16], "at_375_°C_where_the_cycles_give_no_growth": {"left_on_each_nm2": {"CCHCHC*": 4.4, "O*": 1.3}, "most_limiting_step": "C* + O* → CO*, in the dose and purge of HCOOH. Its barrier on the bare face is 1.84 eV. Made ten times faster both ways, it raises the growth a few cycles later from 0.0021 to 0.27, the most of 34 tried that pile up no residue. Over the last 20 of 200 more cycles the mean growth is 0.27 with that haste, and 0.0021 without."}}, "r²SCAN+rVV10": {"outcomes": {"50 to 450 °C": "no growth of Rh, with solid C favoured", "475 °C": "self-limited growth, with solid C favoured", "500 to 650 °C": "self-limited growth"}, "°C": [100, 150, 200, 250, 300, 350, 400], "Rh in a cycle": [0, 0, 0.0065, 0, 0, 0, 0], "Rh from the precursor alone, with no sink for its carbon": [0, 0.01, 0, 0, 0, 0, 0], "Rh from the precursor alone, if its residues can form solids, and its carbon graphite, with no barrier": [0, 0.0099, 0.0068, 0, 0, 0.01, 3.1], "C left in broken ligands by its first dose": [8.4, 13, 15, 16, 16, 16, 16], "at_400_°C_where_the_cycles_give_no_growth": {"left_on_each_nm2": {"CCHCHC*": 4.4, "O*": 1.2}, "most_limiting_step": "C* + O* → CO*, in the dose and purge of Rh(C2H4)2Cp. Its barrier on the bare face is 2.03 eV. Made ten times faster both ways, it raises the growth a few cycles later from 0.00098 to 0.0027, the most of 36 tried that pile up no residue. Over the last 20 of 200 more cycles the mean growth is 0.0026 with that haste, and 0.00098 without."}}, "optB88-vdW": {"outcomes": {"50 to 375 °C": "no growth of Rh, with solid C favoured", "400 °C": "self-limited growth, with solid C favoured", "425 to 650 °C": "self-limited growth"}, "°C": [100, 150, 200, 250, 300, 350, 400], "Rh in a cycle": [0, 0, 0, 0, 0, 0, 2.1], "Rh from the precursor alone, with no sink for its carbon": [0, 0, 0, 0, 0, 0.0054, 0], "Rh from the precursor alone, if its residues can form solids, and its carbon graphite, with no barrier": [0.0055, 0, 0, 0, 0, 0.11, 3.2], "earlier_cycles_that_did_grow_where_the_last_doesn't,_if_ten_or_more": {"50 °C": 11}, "C left in broken ligands by its first dose": [5.1, 13, 15, 16, 16, 16, 16], "at_375_°C_where_the_cycles_give_no_growth": {"left_on_each_nm2": {"CCHCHC*": 4.4, "O*": 1.8}, "most_limiting_step": "CH* + O* → HCO*, in the dose and purge of HCOOH. Its barrier on the bare face is 1.69 eV. Made ten times faster both ways, it raises the growth a few cycles later from 0.0075 to 2.1, the most of 35 tried that pile up no residue. Over the last 20 of 200 more cycles the mean growth is 2.1 with that haste, and 0.0075 without."}}, "RPBE": {"outcomes": {"50 to 650 °C": "no growth of Rh"}, "°C": [100, 150, 200, 250, 300, 350, 400], "Rh in a cycle": [0, 0, 0, 0, 0, 0, 0], "Rh from the precursor alone, with no sink for its carbon": [0, 0, 0, 0, 0, 0, 0], "Rh from the precursor alone, if its residues can form solids, and its carbon graphite, with no barrier": [0, 0, 0, 0, 0, 0, 0], "C left in broken ligands by its first dose": [0, 0, 0, 0, 0, 0, 0], "at_400_°C_where_the_cycles_give_no_growth": {"left_on_each_nm2": {"O*": 1.8}, "most_limiting_step": "Rh(C2H4)2(Cp)* → Rh(C2H4)2* + (Cp)*, in the dose and purge of Rh(C2H4)2Cp. Its barrier on the bare face is 0.46 eV. Made ten times faster both ways, it raises the growth a few cycles later from 8.6e-05 to 0.00072, the most of 35 tried that pile up no residue. Over the last 20 of 200 more cycles the mean growth is 0.00072 with that haste, and 8.6e-05 without."}}, "rev-vdW-DF2, if every adsorbate crowds every other": {"50 to 375 °C": "no growth of Rh, with solid C favoured", "400 °C": "self-limited growth, with solid C favoured", "425 to 650 °C": "self-limited growth"}}, "one_simulated_cycle": {"about": "Cycle 13 of rev-vdW-DF2's simulation at 400 °C, on each nm². Only the largest amounts are given.", "doses": [{"dose": "Rh(C2H4)2Cp", "gases_given_off_less_taken_up": {"C2H4(g)": 0.83, "H2(g)": 0.45, "Rh(C2H4)2Cp(g)": -0.44, "CO(g)": 0.12}, "left_after_its_purge": {"CCHCHC*": 4.1, "O*": 0.58, "CCHCHCHC*": 0.18, "C*": 0.072}}, {"dose": "HCOOH", "gases_given_off_less_taken_up": {"HCOOH(g)": -230000, "H2(g)": 230000, "CO2(g)": 230000, "CO(g)": 3400, "H2O(g)": 3400}, "left_after_its_purge": {"CCHCHC*": 3.6, "C*": 0.77, "O*": 0.69}}]}, "simulated_window_up_to_400_°C": {"rev-vdW-DF2": "none", "r²SCAN+rVV10": "none", "optB88-vdW": "none", "RPBE": "none", "agreement": "No functional has one.", "rev-vdW-DF2, if every adsorbate crowds every other": "none", "self-limited growth, without the window's other conditions": {"rev-vdW-DF2": "400 °C", "r²SCAN+rVV10": "none", "optB88-vdW": "400 °C", "RPBE": "none"}}}